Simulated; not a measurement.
{"formula": "TiCuBi", "space_group": "Pmma", "property": "magnetic ground state among collinear orders", "method": {"name": "r²SCAN+rVV10", "program": "dft", "known_error": "On metals with no moment on V to Ni or in an f shell in our tests, it told rightly whether a magnet has a net moment or is an antiferromagnet in 4 of 7, gave moments to 7 of 18 that have no magnetic order, and made weak magnets' moments several times too large. Its competing phases and elements may have used any of our builds. Put on one zero, their energies agreed within 0.13 meV per atom in nine of ten, but about one magnetic run in fifty ended in another state."}, "notes": ["The moments are spins alone, and a site's is that within a sphere whose radius is about 0.4 of its atom's shortest bond.", "The values with spin–orbit coupling rest on a further run, with no atom moved and the spins started along c. All the others leave it out.", "The polarisation is averaged over about 0.1 eV.", "r²SCAN+rVV10 can give a metal moments that are too large, or that the real one lacks, and can choose the wrong order."], "caution": "Some of these results are doubtful; see the notes after them.", "values": {"magnetic_order": "ferromagnetic", "kind_of_order_is_decided_in_this_method": false, "net_moment_μB_per_formula_unit": 0.73, "magnetisation_T": 0.14, "site_moments_μB": {"Ti": 0.52, "Cu": 0.07}, "spin_polarisation_at_fermi_level_percent": 8, "with_spin_orbit": {"sizes_of_spin_moments_μB": {"Ti": 0.53}, "net_spin_moment_μB_per_formula_unit": 0.74}, "without_it_on_the_same_k_points": {"sizes_of_spin_moments_μB": {"Ti": 0.52}, "net_spin_moment_μB_per_formula_unit": 0.72}, "list_of_orders": [{"order": "parallel spins", "energy_meV_per_magnetic_atom": 0}, {"order": "spins opposed in none of the Ti–Ti pairs at 3.10 Å, none at 3.60 Å and all at 7.22 Å", "energy_meV_per_magnetic_atom": 0.1}, {"order": "spins opposed in none of the Ti–Ti pairs at 3.10 Å, half at 3.60 Å and half at 7.22 Å", "energy_meV_per_magnetic_atom": 6.6}, {"order": "spins opposed in none of the Ti–Ti pairs at 3.10 Å, all at 3.60 Å and all at 7.22 Å", "energy_meV_per_magnetic_atom": 12.0}]}, "structure": {"cell": {"a": 4.051, "b": 3.087, "c": 9.932}, "sites": [["Ti", "2e", 0.25, 0, 0.1502], ["Cu", "2f", 0.25, 0.5, 0.936], ["Bi", "2f", 0.25, 0.5, 0.6669]], "relaxed_in": "r²SCAN+rVV10", "starting_structure": "a calculated one from the Alexandria database"}, "ground_state": {"method": "r²SCAN+rVV10", "program": "dft", "energy_above_hull_meV_per_atom": 83}, "notes_on_the_results": {"notes": ["By their coarse meshes of k-points, the list's energies can be several meV off.", "The magnetic order is undecided, since the lowest states are too close to rank with confidence. One of them has opposed spins and no net moment, and the values are for another.", "This is the lowest state found from 13 collinear starts. The list's distances and energies, per Ti, are from rougher runs with fewer k-points, on the structure relaxed from parallel spins. With the two compared states relaxed and with the full k-points, the best other state lies within 0.1 meV per Ti of it. The list leaves out further states, from +12.9 up."]}}